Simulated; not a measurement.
{"kind": "the pinning of a ferroelectric domain wall by a point defect", "material": "GaN", "phase": "wurtzite (P6₃mc), whose non-polar parent has flat hexagonal layers. That phase is assumed, and needn't be the stable one, nor switch in practice", "condition": "on its own relaxed lattice", "wall": "180° wall on (10-10), the zigzag inversion boundary IDB*", "defect": "F in place of N, with a charge of +2", "site": "at (0.667, 0.333, 0) of the non-polar parent's cell", "method": "Plane-wave PAW DFT at 0 K, with no applied field and no zero-point energy, in our DFT code, whose builds are named with the runs below. The main method is r²SCAN+rVV10, on whose forces the structures were relaxed. The periodic cell has 216 sites and two walls, and is 25 Å long. Its vectors are held at the clean cell's, midway through a step. The defect repeats every 9.5 Å along the wall, one to 99 Å², and every energy is for that area. A uniform background balances its charge, with no correction. Its images make a charged sheet, whose field can attract a wall that is more polarisable than a domain. One wall was put at 4 places, 2.8 Å apart. At each, the defect began on its own site, wherever the switching had carried that, and its diffusion wasn't searched. Deep in a domain the defect lies 7.3 Å or more from either wall. Each time DFT relaxed it, the learned potential PET-MAD then relaxed 11 shaken copies, and DFT tried the lowest other forms that it found, and those from the wall's other places, if any. A wall's stated distance leaves out any slide or lean of under a fifth of a step. At its lowest place, the host's moves and any empty site count from a clean cell whose wall lies only about there, which can shift them by 0.1 Å or more. A climbing elastic band joins each place to the next. It began on the clean wall's path, and on another too where PET-MAD found a lower one from other orders of the moving rows. The wall was held flat, so that all the rows of atoms in one plane reverse together, and PET-MAD proposed the band's steps. A wall that moves row by row meets lower barriers. The values in r²SCAN, PBEsol, LDA and HSE06 are single points on the main method's structures, stretched to each one's own lattice, which tend to agree better than separate relaxations would. VASP 6.6.1 repeated the main method's points, with its own PAW potentials at 600 eV, and a roughly converged run put another spin state of one structure 2.9 eV higher. Our DFT code's energies are on a shifted 2×2×1 k-mesh, at a cutoff of 540 eV (510 in HSE06). Its search for lower electronic states was on for each of those points, which were closed shells, without spin.", "numerical_checks": "For 55 cases in AlN, GaN and ZnO, a cell of 1.5 or 2 times the area, with longer columns, changed 54 bindings by 0.012 eV on average (7% of their mean size, and 0.15 eV at most, though some under 0.04 eV rose by half or more), and one by 0.22 eV, or 46% (GaN's N vacancy with a charge of +3, which took another form in the wider cell). But the barrier through the defect, less the clean wall's, fell in 46 of the 47 that have one, on average by about 100% of its mean size, and in nine enough to change its sign. For three defects in PbTiO₃, at 2.25 times the area, those two changes were 27% and 87%. For six at HfO₂'s Pbca wall, at twice the area, they were 7% and 104%, and for a charged vacancy the second changed sign. At another of HfO₂'s (010) walls three bindings fell by 8 to 38%, most for a charged vacancy that had held the wall partway through a step. So barriers, and such bindings, hold only for the cell that is named. Other walls of fluorites, and the niobates, hadn't been compared so. In 16 cases VASP's bindings on the same structures differed by 4% on average. Three times as many shaken copies changed none of 15 defects in AlN, HfO₂ and PbTiO₃ by over 1 meV, but shakes can miss a lower form altogether. Only fluorites can have had such starts, and the method says if they did. ", "series": ["The 180° wall on (10-10), the zigzag inversion boundary IDB*, in GaN, on its own relaxed lattice, with a defect at (0.667, 0.333, 0) of the non-polar parent's cell, in a supercell of 216 sites, changing the defect"], "lab_check": "No measured barrier or binding energy was found, nor any directly measured wall energy, so those are unchecked. The main method met five of six marks on walls' structure and gap, which were set beforehand. At GaN's (10-10) wall one domain's Ga layers lie 7.5 pm along c from the other's N layers, against a measured 8 ± 1 (7% less), and the wall expands by 4.7 pm, against 0 ± 4, which is the miss (1.7% of the planes' spacing; Labat et al., doi:10.1021/acsnano.5b03857). That plane is lower than (11-20), as is seen. The gap there is unchanged within 0.4%, where luminescence suggests a fall of 0.55% (arXiv:1607.04036). That met its mark only barely, so small changes of a gap shouldn't be trusted. In GaN with 31% Sc, the steps between facing columns are 2% larger for the metals, and 15% smaller for N, than those imaged in a film that its authors modelled at that share (arXiv:2312.08645).", "frame": "The wall lies in the xy plane, with the domain A above it and B below, and a step moves it upwards, so that B grows. From the non-polar parent, A's cations are shifted against its anions towards +x, and B's towards −x, and at a 90° wall both towards +z as well. A row is a line of atoms along x.", "meanings": "The binding energy is how far the lowest of the wall's places lies below the defect deep in the domain that it prefers. It's about zero or negative for a defect that repels the wall. The highest climb is the largest rise from any place to a later one as the wall passes, where steps beyond those calculated are taken to have the clean barrier.", "binding_energy_eV": {"r²SCAN+rVV10": 0.365, "r²SCAN": 0.353, "PBEsol": 0.343, "LDA": 0.362, "HSE06": 0.357, "r²SCAN+rVV10 in VASP": 0.396}, "energy_deep_in_B_less_that_deep_in_A_eV": {"r²SCAN+rVV10": 0.0, "r²SCAN": 0.0, "PBEsol": 0.0, "LDA": 0.0, "HSE06": 0.001, "r²SCAN+rVV10 in VASP": 0.004}, "clean_wall's_barrier_eV": {"r²SCAN+rVV10": 3.439, "r²SCAN": 3.418, "PBEsol": 3.305, "LDA": 3.459, "HSE06": 3.425, "r²SCAN+rVV10 in VASP": 3.504}, "barrier_of_the_step_through_the_defect_upwards_and_downwards_eV": {"r²SCAN+rVV10": [2.803, 3.399], "r²SCAN": [2.812, 3.398], "PBEsol": [2.68, 3.235], "LDA": [2.791, 3.368], "HSE06": [2.854, 3.457], "r²SCAN+rVV10 in VASP": [2.823, 3.426]}, "highest_climb_to_pass_the_defect_upwards_and_downwards_eV": {"r²SCAN+rVV10": [3.87, 3.817], "r²SCAN": [3.833, 3.786], "PBEsol": [3.701, 3.661], "LDA": [3.874, 3.833], "HSE06": [3.848, 3.801], "r²SCAN+rVV10 in VASP": [3.945, 3.9]}, "agreement": "The methods agree on the sign of the defect's binding energy to the wall, and span 6% of the largest value. The methods agree on the sign of the barrier of the step through the defect, as the mean of its two directions, less the clean wall's, and span 29% of the largest value. The methods agree on the sign of the highest climb to pass the defect, in the harder direction, less the clean wall's barrier, and span 8% of the largest value.", "as_the_wall_passes": {"states": ["defect deep in A", "wall 4.6 Å below the defect", "top of band 1", "wall 1.8 Å below the defect", "top of band 2", "wall 0.9 Å above the defect", "top of band 3", "wall 3.7 Å above the defect", "defect deep in B"], "energies_eV": {"r²SCAN+rVV10": [0.0, 0.034, 3.453, 0.231, 3.035, -0.365, 3.506, -0.106, 0.0], "r²SCAN": [0.0, 0.034, 3.433, 0.233, 3.045, -0.353, 3.48, -0.107, 0.0], "PBEsol": [0.0, 0.032, 3.318, 0.213, 2.892, -0.343, 3.358, -0.098, 0.0], "LDA": [0.0, 0.033, 3.471, 0.215, 3.006, -0.362, 3.512, -0.099, 0.0], "HSE06": [0.0, 0.034, 3.444, 0.246, 3.1, -0.357, 3.491, -0.108, 0.001], "r²SCAN+rVV10 in VASP": [0.0, 0.02, 3.478, 0.206, 3.029, -0.396, 3.549, -0.115, 0.004]}}, "in_r²SCAN+rVV10": {"clean_wall_energy_mJ_per_m2": 343, "single_domain": {"lattice_Å": {"a": 3.177, "c": 5.174}, "change_of_polarisation_as_the_wall_passes_by_Berry_phases_µC_per_cm2": 268.4}, "deep_in_A": {"F in place of N": {"distances_to_the_nearest_counter_ions_Å": [2.17, 2.18, 2.22, 2.26, 3.21], "Bader_charge": -0.83}, "furthest_move_of_a_host_atom": "Ga, by 0.28 Å"}, "deep_in_B": {"F in place of N": {"distances_to_the_nearest_counter_ions_Å": [2.18, 2.18, 2.22, 2.25, 3.22], "Bader_charge": -0.83}, "furthest_move_of_a_host_atom": "Ga, by 0.28 Å"}, "at_the_lowest_of_the_wall's_places": {"F in place of N": {"distances_to_the_nearest_counter_ions_Å": [2.11, 2.11, 2.18, 2.51, 3.1], "Bader_charge": -0.83}, "furthest_move_of_a_host_atom": "Ga, by 0.40 Å"}}, "from_the_last_filled_level_to_the_first_empty_one_on_the_k-mesh_deep_in_A_deep_in_B_and_at_the_lowest_place_eV": {"about": "The charged sheet bends the bands across this cell, which can narrow these by 1 eV or more, and in a squat cell its images can widen them. So they're neither the crystal's gap nor a lone defect's level.", "r²SCAN+rVV10": [2.58, 2.58, 2.66], "HSE06": [3.38, 3.38, 3.46], "with_the_walls_and_no_defect": {"r²SCAN+rVV10": 3.28, "HSE06": 4.11}}, "structure_in_r²SCAN+rVV10": {"about": "The atoms within 3.9 Å of the defect at the lowest of the wall's places, in Å from it.", "atoms": ["F 0.000 0.000 0.000", "Ga -0.578 -1.766 -1.001", "Ga -0.578 1.766 -1.001", "Ga 0.274 0.000 2.160", "Ga 2.506 0.000 0.061", "N 2.165 0.000 1.911", "N -2.457 -1.582 -0.894", "N -2.457 1.582 -0.894", "Ga -3.095 0.000 0.000", "N 0.144 -1.577 -2.727", "N 0.144 1.577 -2.727", "N 0.139 -3.169 0.011", "N 0.139 3.169 0.011", "N -0.436 -1.593 2.826", "N -0.436 1.593 2.826", "N 2.736 -1.596 -0.891", "N 2.736 1.596 -0.891", "N -3.000 0.000 1.924", "Ga -0.511 0.000 -3.674", "Ga 0.200 3.186 1.965", "Ga 0.200 -3.186 1.965", "Ga 2.096 -1.584 -2.748", "Ga 2.097 1.584 -2.748", "Ga 2.127 -3.185 0.006", "Ga 2.127 3.185 0.006"]}, "run_times": ["r²SCAN+rVV10 relaxation of the unit cell in our DFT code, with starts or steps proposed by the learned potential PET-MAD, and its Berry phases (4 atoms): 25 s on 8 vCPUs (AMD EPYC).", "r²SCAN+rVV10 relaxations and elastic bands of a clean wall in our DFT code, with starts or steps proposed by the learned potential PET-MAD (36 atoms): 317 s on 8 vCPUs (AMD EPYC).", "r²SCAN+rVV10 single points in our DFT code, with a search for lower electronic states (36 atoms): 57 s on 8 vCPUs (AMD EPYC).", "r²SCAN+rVV10 relaxations and elastic bands of the clean wall in the defect's cell, in our DFT code, with starts or steps proposed by the learned potential PET-MAD (216 atoms): 1,372 s on 32 vCPUs (AMD EPYC).", "r²SCAN+rVV10 relaxations of the defect with the wall at one place, in our DFT code, with starts or steps proposed by the learned potential PET-MAD, 6 runs (216 atoms): 144 to 304 s each on 16 vCPUs (AMD EPYC).", "r²SCAN+rVV10 relaxations in our DFT code, where the defect's forms at the wall's places differed, from each other's: 5 s on 16 vCPUs (AMD EPYC).", "r²SCAN+rVV10 elastic bands of one step of the wall, in our DFT code, with starts or steps proposed by the learned potential PET-MAD, 3 runs (216 atoms): 1,205 to 1,723 s each on 16 vCPUs (AMD EPYC).", "r²SCAN+rVV10 single points in our DFT code, with a search for lower electronic states, 2 runs (216 atoms): 288 to 562 s each on 16 vCPUs (AMD EPYC).", "r²SCAN relaxation of the unit cell in our DFT code, with starts or steps proposed by the learned potential PET-MAD, and its Berry phases (4 atoms): 25 s on 8 vCPUs (AMD EPYC).", "r²SCAN single points in our DFT code, with a search for lower electronic states, 2 runs (216 atoms): 179 to 381 s each on 16 vCPUs (AMD EPYC).", "PBEsol relaxation of the unit cell in our DFT code, with starts or steps proposed by the learned potential PET-MAD, and its Berry phases (4 atoms): 22 s on 8 vCPUs (AMD EPYC).", "PBEsol single points in our DFT code, with a search for lower electronic states, 2 runs (216 atoms): 154 to 1,978 s each on 16 vCPUs (AMD EPYC, Intel Xeon).", "LDA relaxation of the unit cell in our DFT code, with starts or steps proposed by the learned potential PET-MAD, and its Berry phases (4 atoms): 28 s on 8 vCPUs (AMD EPYC).", "LDA single points in our DFT code, with a search for lower electronic states, 2 runs (216 atoms): 149 to 378 s each on 16 vCPUs (AMD EPYC).", "HSE06 relaxation of the unit cell in our DFT code, with starts or steps proposed by the learned potential PET-MAD (4 atoms): 28 s on 8 vCPUs (AMD EPYC).", "HSE06 single points in our DFT code, with a search for lower electronic states (216 atoms): 109 s on one H200.", "HSE06 single points in our DFT code, with a search for lower electronic states (216 atoms): 5,426 s on 32 vCPUs (AMD EPYC)."]}